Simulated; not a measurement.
{"formula": "Bi2Se2S", "space_group": "Pnma", "property": "point defect", "of": {"defect": "N on Se's site", "site": ["Se", "4c", 0.2217, 0.25, 0.2994]}, "method": {"name": "r²SCAN+rVV10 supercell at one k-point, searched from several starting structures in PBEsol, corrected for its size, and set against HSE06's band edges", "program": "VASP 6.6.1, with our DFT code for the band edges and the permittivity, and pydefect 0.10.1 for the correction", "known_error": "Twenty-four acceptors' levels were 0.26 eV from measured ones on average, and mostly too deep; formation energies were 0.5 eV off for Schottky and Frenkel pairs, nearly all in halides, and a like calculation of neutral oxygen vacancies was 0.8 eV off."}, "notes": ["N₂ is taken as no richer than at 1000 K and 1 bar, and all else is at 0 K.", "Only the nearest neighbours are listed, so longer bonds may be left out.", "The remaining notes are on the crystal's structure and ground state.", "Without spin–orbit coupling, the gap in r²SCAN+rVV10 of a compound of Pb, Bi or Po can be far wider than the real one, as it is in PbTe and Bi₂Te₃.", "With spin–orbit coupling a gap in r²SCAN+rVV10 is usually too narrow, so it needn't be nearer the real one than the gap without."], "caution": "Some of these results are doubtful; see the notes after them.", "values": {"host_band_gap_eV": 1.54, "stable_charges": [1, -1], "transition_levels": [{"charges": "+1/-1", "above_valence_band_eV": 0.23, "below_conduction_band_eV": 1.31}], "formation_energy_with_fermi_level_at_valence_band_top_eV": {"+1": 3.23, "-1": 3.68}, "formation_energy_with_fermi_level_in_mid_gap_eV": 2.91, "growth_for_these_energies": {"favours_the_defect": "most", "chemical_potentials_from_elements_at_0_K_eV": {"N": -1.03, "Se": -0.73}, "in_equilibrium_with": ["the phases into which the crystal would decompose, in its place", "elemental Bi", "N₂ gas at 1000 K and 1 bar", "solid Bi₂Se₃ from the Materials Project"]}}, "structure": {"cell": {"a": 11.651, "b": 4.084, "c": 11.366}, "sites": [["Bi", "4c", 0.0131, 0.25, 0.1656], ["Bi", "4c", 0.3387, 0.25, 0.9627], ["Se", "4c", 0.0526, 0.25, 0.6337], ["Se", "4c", 0.2217, 0.25, 0.2994], ["S", "4c", 0.3815, 0.25, 0.5546]], "relaxed_in": "r²SCAN+rVV10", "starting_structure": "a calculated one from the Materials Project"}, "ground_state": {"method": "r²SCAN+rVV10", "program": "our DFT code", "energy_above_hull_meV_per_atom": 9, "magnetic_order": "none"}, "notes_on_the_results": {"notes": ["Charges from +1 to −1 were calculated, in a supercell of 60 atoms whose images lie 11.4 Å apart. There, at one mean-value k-point, away from Γ, VASP relaxed ten defect structures with PBEsol, and then, with r²SCAN+rVV10, the best at each charge that the defect held. A relaxation stops, often at its first step in the second functional, once it is predicted to gain under 4 meV more in the first or 8 meV in the second, and that gain is counted. One that runs out of steps may have up to 50 meV left. The size correction (after Kumagai and Oba) uses a static permittivity of 21 to 110 by axis. Of two sites it is on the one that is lowest at a charge of −1, by 0.29 eV in PBEsol. Its other charges were started only there, and on another site its levels may differ.", "Aligned by the mean electrostatic potential, HSE06's valence-band top lies 0.21 eV below r²SCAN+rVV10's, and its conduction-band bottom 0.07 eV above r²SCAN+rVV10's, whose gap is 1.26 eV with the supercell's settings. These values leave out spin–orbit coupling, which narrows the ground state's gap by 0.47 eV. Unless it is said below, a deep level stays put while those edges move, so its depth changes by that edge's shift.", "The level (+1/−1) takes more than one electron at once (negative U), and there the charge 0 lies 0.16 eV higher with its hole self-trapped (and its self-interaction taken out).", "At a charge of −1, it has 3 Bi at 2.23 Å and 1 S at 3.41 Å, where Se had 4 Bi at 2.85 to 3.42 Å and 1 S at 3.45 Å (of which 1 Bi is now 3.93 Å away), and lies 0.6 Å off the site. At a charge of +1, it has 3 Bi at 2.22 to 2.25 Å, where Se had 4 Bi at 2.85 to 3.42 Å and 1 S at 3.45 Å (of which 1 Bi is now 3.79 Å away and 1 S is now 3.70 Å away), and lies 0.5 Å off the site, and 2 S atoms have moved 0.7 to 0.8 Å off their sites, and two S have formed a bond of 2.10 Å.", "These energies put the crystal 8 meV per atom above its competing phases of other formulas, which is within the functional's error, so it is taken as level with them, which narrows the chemical potentials' range or fixes them.", "These further numbers aren't settled. The distortion that traps the hole costs 0.44 eV, so that its light would peak at 1.03 eV.", "With the Fermi level at the valence-band top, the formation energy is 3.62 eV at a charge of 0. By these runs that charge is never stable.", "The remaining notes are on the crystal's structure and ground state.", "The crystal lies 9 meV per atom above another structure of this formula, one built by analogy with a form of Bi₂Te₂S, in space group R-3m.", "The ground state's band edges weren't searched for again with spin–orbit coupling, so its gap with that may be too wide."]}, "run_times": {"this_property": ["Our DFT code, r²SCAN single point, 2 runs (20 atoms): 18 s (20 k-points) and 24 s (84 k-points) on 4 vCPUs.", "Our DFT code, r²SCAN single point with band energies, 3 runs (20 atoms, 20 k-points): from 26 s (bands at 24 k-points) to 33 s (bands at 18 k-points) on 4 vCPUs (Intel Xeon), summing to 91 s.", "Our DFT code, HSE06 single point with band energies (20 atoms, 32 k-points, bands at 4 k-points): 3.4 min on 32 vCPUs (AMD EPYC).", "Our DFT code, r²SCAN single point with band energies (20 atoms, 63 k-points, bands at 4 k-points): 36 s on 4 vCPUs (AMD EPYC).", "Our DFT code, r²SCAN DFPT Γ-point phonons, permittivity and Born charges with their ground state (20 atoms, 40 k-points, further k-points of its own for the field's response): 3.8 min on 16 vCPUs (AMD EPYC).", "pydefect, finite-size charge corrections, 12 runs: 3 to 6 s each on 4 vCPUs (AMD EPYC), summing to 46 s.", "Its runs, timed or not, include those on the perfect crystal, and any on an element, but not those behind its hull of competing phases."]}}